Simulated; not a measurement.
{"series": "Permittivity and gap: a (hkl) superlattice of perovskite SrTiO₃ and LaScO₃, with 1 and 1 planes of cations in turn, stress-free", "what_changes": "the layers' plane", "about": "These values are gathered from the members' own records, and the series may have further members that aren't given here. A pair of members is compared in the methods that have both. The methods disagree on it if two put it in opposite orders, each by more than any stated margin, and it's otherwise too close to tell if one is within that margin. Signs are counted likewise. A percentage is null where the mean size is within the margin. Agreement between methods doesn't show that they're right.", "quantities": [{"quantity": "1000 over the static permittivity normal to the layers", "methods_and_checks": ["DFT in VASP at 0 K, in small ordered cells, from structures that the learned potential PET-MAD proposed. Each functional has its own relaxations. A ferroelectric cell's permittivity is that of one frozen domain. So a dopant or strain that makes it more polar can lower it here, and yet raise it at room temperature, by bringing the Curie point nearer. No such permittivity has a check against measurements. Of the checks against measurements that bear on such cells, r²SCAN+rVV10 passed 2 and missed 2, as the members' records say. None was of a superlattice. Undoped SrTiO₃ is slightly ferroelectric here in r²SCAN+rVV10 and PBEsol, but not in the LDA, so a change that undoes this can raise its permittivity. The real crystal isn't polar even when cold, because of its ions' quantum motion, which is left out here."], "members": [{"member": "(001)", "note": "By formal charges, its ions' shifts give a polarisation in µC/cm² of 18.4 in r²SCAN+rVV10, 20.6 in PBEsol and 17.6 in the LDA. Its own record lists a doubt.", "r²SCAN+rVV10": 27.2, "PBEsol": 25.3, "LDA": 26.7}, {"member": "(110)", "note": "By formal charges, its ions' shifts give a polarisation in µC/cm² of 10 in r²SCAN+rVV10, 10.5 in PBEsol and 8 in the LDA. Its own record lists a doubt.", "r²SCAN+rVV10": 18.7, "PBEsol": 17.8, "LDA": 19.2}, {"member": "(111)", "note": "By formal charges, its ions' shifts give a polarisation in µC/cm² of 2.6 in r²SCAN+rVV10, 2.9 in PBEsol and 2.6 in the LDA. Its own record lists a doubt.", "r²SCAN+rVV10": 23.3, "PBEsol": 22.0, "LDA": 24.3}], "agreement": {"margin": 0.4, "all methods": {"on_each_member's_sign": {"agree": 3, "disagree": 0}, "on_each_pair's_order": {"agree": 3, "disagree": 0}}, "PBEsol against r²SCAN+rVV10": {"on_each_member's_sign": {"agree": 3, "disagree": 0}, "on_each_pair's_order": {"agree": 3, "disagree": 0}, "mean_difference": -1.37, "mean_absolute_difference_as_percent_of_the_mean_size": 5.9, "mean_absolute_difference_in_changes_between_members_as_percent_of_their_mean_size": 11.8}, "LDA against r²SCAN+rVV10": {"on_each_member's_sign": {"agree": 3, "disagree": 0}, "on_each_pair's_order": {"agree": 3, "disagree": 0}, "mean_difference": 0.333, "mean_absolute_difference_as_percent_of_the_mean_size": 2.9, "mean_absolute_difference_in_changes_between_members_as_percent_of_their_mean_size": 17.6}}}, {"quantity": "1000 over the mean static permittivity", "methods_and_checks": ["DFT in VASP at 0 K, in small ordered cells, from structures that the learned potential PET-MAD proposed. Each functional has its own relaxations. A ferroelectric cell's permittivity is that of one frozen domain. So a dopant or strain that makes it more polar can lower it here, and yet raise it at room temperature, by bringing the Curie point nearer. No such permittivity has a check against measurements. Of the checks against measurements that bear on such cells, r²SCAN+rVV10 passed 2 and missed 2, as the members' records say. None was of a superlattice. Undoped SrTiO₃ is slightly ferroelectric here in r²SCAN+rVV10 and PBEsol, but not in the LDA, so a change that undoes this can raise its permittivity. The real crystal isn't polar even when cold, because of its ions' quantum motion, which is left out here."], "members": [{"member": "(001)", "note": "By formal charges, its ions' shifts give a polarisation in µC/cm² of 18.4 in r²SCAN+rVV10, 20.6 in PBEsol and 17.6 in the LDA. Its own record lists a doubt.", "r²SCAN+rVV10": 22.0, "PBEsol": 22.0, "LDA": 19.3}, {"member": "(110)", "note": "By formal charges, its ions' shifts give a polarisation in µC/cm² of 10 in r²SCAN+rVV10, 10.5 in PBEsol and 8 in the LDA. Its own record lists a doubt.", "r²SCAN+rVV10": 23.4, "PBEsol": 22.5, "LDA": 21.1}, {"member": "(111)", "note": "By formal charges, its ions' shifts give a polarisation in µC/cm² of 2.6 in r²SCAN+rVV10, 2.9 in PBEsol and 2.6 in the LDA. Its own record lists a doubt.", "r²SCAN+rVV10": 24.3, "PBEsol": 22.7, "LDA": 25.1}], "agreement": {"margin": 0.4, "all methods": {"on_each_member's_sign": {"agree": 3, "disagree": 0}, "on_each_pair's_order": {"agree": 2, "disagree": 0, "too_close_to_tell": 1}}, "PBEsol against r²SCAN+rVV10": {"on_each_member's_sign": {"agree": 3, "disagree": 0}, "on_each_pair's_order": {"agree": 2, "disagree": 0, "too_close_to_tell": 1}, "mean_difference": -0.833, "mean_absolute_difference_as_percent_of_the_mean_size": 3.6, "mean_absolute_difference_in_changes_between_members_as_percent_of_their_mean_size": 69.6}, "LDA against r²SCAN+rVV10": {"on_each_member's_sign": {"agree": 3, "disagree": 0}, "on_each_pair's_order": {"agree": 3, "disagree": 0}, "mean_difference": -1.4, "mean_absolute_difference_as_percent_of_the_mean_size": 8.3, "mean_absolute_difference_in_changes_between_members_as_percent_of_their_mean_size": 152.2}}}, {"quantity": "the permittivity between fields of ±1 MV/cm normal to the layers", "methods_and_checks": ["DFT in VASP at 0 K, in small ordered cells, from structures that the learned potential PET-MAD proposed. Each functional has its own relaxations. Of the checks against measurements that bear on such cells, r²SCAN+rVV10 passed none and missed 1, as the members' records say. None was of a superlattice."], "members": [{"member": "(001)", "note": "Its own record lists a doubt.", "r²SCAN+rVV10": 36.7, "PBEsol": 39.5, "LDA": 37.4}, {"member": "(110)", "note": "Its own record lists a doubt.", "r²SCAN+rVV10": 53.3, "PBEsol": 55.8, "LDA": 52.2}, {"member": "(111)", "note": "Its own record lists a doubt.", "r²SCAN+rVV10": 42.9, "PBEsol": 45.1, "LDA": 41.0}], "agreement": {"margin": 1.6, "all methods": {"on_each_member's_sign": {"agree": 3, "disagree": 0}, "on_each_pair's_order": {"agree": 3, "disagree": 0}}, "PBEsol against r²SCAN+rVV10": {"on_each_member's_sign": {"agree": 3, "disagree": 0}, "on_each_pair's_order": {"agree": 3, "disagree": 0}, "mean_difference": 2.5, "mean_absolute_difference_as_percent_of_the_mean_size": 5.6, "mean_absolute_difference_in_changes_between_members_as_percent_of_their_mean_size": 3.6}, "LDA against r²SCAN+rVV10": {"on_each_member's_sign": {"agree": 3, "disagree": 0}, "on_each_pair's_order": {"agree": 3, "disagree": 0}, "mean_difference": -0.767, "mean_absolute_difference_as_percent_of_the_mean_size": 2.8, "mean_absolute_difference_in_changes_between_members_as_percent_of_their_mean_size": 15.7}}}, {"quantity": "the gap, in eV", "methods_and_checks": ["DFT in VASP at 0 K, in small ordered cells, from structures that the learned potential PET-MAD proposed. Each functional has its own relaxations, but for the hybrids and any G₀W₀, which are on the r²SCAN+rVV10 structures. Of the checks against measurements that bear on such cells, HSE06 passed 1 and missed none, as the members' records say. None was of a superlattice."], "members": [{"member": "(001)", "note": "Its own record lists a doubt.", "r²SCAN+rVV10": 2.64, "PBEsol": 2.35, "LDA": 2.12, "HSE06": 3.8, "dielectric-dependent hybrid": 3.96}, {"member": "(110)", "note": "Its own record lists a doubt.", "r²SCAN+rVV10": 3.49, "PBEsol": 3.05, "LDA": 2.95, "HSE06": 4.7, "dielectric-dependent hybrid": 4.83}, {"member": "(111)", "note": "Its own record lists a doubt.", "r²SCAN+rVV10": 3.41, "PBEsol": 2.95, "LDA": 2.93, "HSE06": 4.63, "dielectric-dependent hybrid": 4.72}], "agreement": {"margin": 0.02, "all methods": {"on_each_member's_sign": {"agree": 3, "disagree": 0}, "on_each_pair's_order": {"agree": 2, "disagree": 0, "too_close_to_tell": 1}}, "PBEsol against r²SCAN+rVV10": {"on_each_member's_sign": {"agree": 3, "disagree": 0}, "on_each_pair's_order": {"agree": 3, "disagree": 0}, "mean_difference": -0.397, "mean_absolute_difference_as_percent_of_the_mean_size": 12.5, "mean_absolute_difference_in_changes_between_members_as_percent_of_their_mean_size": 20.0}, "LDA against r²SCAN+rVV10": {"on_each_member's_sign": {"agree": 3, "disagree": 0}, "on_each_pair's_order": {"agree": 2, "disagree": 0, "too_close_to_tell": 1}, "mean_difference": -0.513, "mean_absolute_difference_as_percent_of_the_mean_size": 16.1, "mean_absolute_difference_in_changes_between_members_as_percent_of_their_mean_size": 7.1}, "HSE06 against r²SCAN+rVV10": {"on_each_member's_sign": {"agree": 3, "disagree": 0}, "on_each_pair's_order": {"agree": 3, "disagree": 0}, "mean_difference": 1.2, "mean_absolute_difference_as_percent_of_the_mean_size": 37.6, "mean_absolute_difference_in_changes_between_members_as_percent_of_their_mean_size": 7.1}, "dielectric-dependent hybrid against r²SCAN+rVV10": {"on_each_member's_sign": {"agree": 3, "disagree": 0}, "on_each_pair's_order": {"agree": 3, "disagree": 0}, "mean_difference": 1.32, "mean_absolute_difference_as_percent_of_the_mean_size": 41.6, "mean_absolute_difference_in_changes_between_members_as_percent_of_their_mean_size": 3.5}}}]}